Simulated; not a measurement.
{"formula": "Ca2LaCu2GaO7", "space_group": "P1", "property": "magnetic ordering temperature, exchange couplings and magnons", "method": {"name": "r²SCAN linear response, with a classical Monte Carlo", "program": "The DFT code and UppASD 6.0.2", "known_error": "On insulators it came within a fifth of the measured ordering temperature for 10 of 16 in our first test, but within a quarter for only 3 of 11 in a second, where it gave 0.5 to 5 times the measured one."}, "notes": ["The spins are turned slightly, with all the electrons free to relax, and the energy is mapped on E = −Σ J e·e over pairs of unit vectors, so a positive J favours parallel spins.", "The response is on a k-mesh of 96 points, with 272 empty bands and a smearing of 0.05 eV.", "The response leaves out the U with which the crystal was relaxed.", "The Curie–Weiss temperature is much rougher than an ordering temperature, and can have the wrong sign where couplings compete.", "A coupling's neighbours are the number of such pairs that an atom of its first site has, on average.", "With the same couplings, quantum spins S would have mean-field and Curie–Weiss temperatures (S + 1)/S times as large as these classical ones.", "On Cu, r²SCAN's magnons are probably too high, as Sr₂CuO₂Cl₂'s are by over half.", "An element's sites are numbered as they come in the structure.", "The remaining notes are on the crystal's structure and ground state.", "In our tests on ten oxides and oxychlorides of divalent Cu, the gap in r²SCAN with a U missed measured ones by 0.4 eV on average, and was from 1.0 too narrow to 0.4 too wide.", "r²SCAN+U can choose the wrong magnetic order, or give one to a crystal that really has none."], "caution": "Some of these results are doubtful; see the notes after them.", "structure": {"cell": {"a": 5.39, "b": 5.532, "c": 11.711, "alpha": 77.3, "beta": 77.09, "gamma": 89.91}, "sites": [["Ca", "1a", 0, 0, 0], ["Ca", "1a", 0.154, 0.0984, 0.7139], ["Ca", "1a", 0.4988, 0.4294, 0.0025], ["Ca", "1a", 0.8082, 0.8102, 0.3922], ["La", "1a", 0.3163, 0.2518, 0.4015], ["La", "1a", 0.6674, 0.6139, 0.7043], ["Cu", "1a", 0.0879, 0.5351, 0.8604], ["Cu", "1a", 0.2507, 0.6935, 0.5466], ["Cu", "1a", 0.5864, 0.0325, 0.8596], ["Cu", "1a", 0.7495, 0.1988, 0.5487], ["Ga", "1a", 0.3828, 0.8066, 0.1944], ["Ga", "1a", 0.8873, 0.443, 0.1952], ["O", "1a", 0.0323, 0.752, 0.1992], ["O", "1a", 0.0501, 0.3639, 0.0581], ["O", "1a", 0.3483, 0.7795, 0.8538], ["O", "1a", 0.3449, 0.2887, 0.8337], ["O", "1a", 0.3922, 0.8638, 0.3414], ["O", "1a", 0.4702, 0.9634, 0.5635], ["O", "1a", 0.5322, 0.4767, 0.5331], ["O", "1a", 0.5352, 0.4937, 0.1954], ["O", "1a", 0.5463, 0.0125, 0.0579], ["O", "1a", 0.8503, 0.7955, 0.85], ["O", "1a", 0.8411, 0.3003, 0.8411], ["O", "1a", 0.884, 0.2379, 0.3415], ["O", "1a", 0.9771, 0.9218, 0.5567], ["O", "1a", 1.0223, 0.4141, 0.5596]], "relaxed_in": "r²SCAN+U (U = 3 eV on Cu)", "starting_structure": "a calculated one from the Materials Project"}, "values": {"curie_temperature_K": 248, "mean_field_temperature_K": 423, "curie_weiss_temperature_K": -293, "model_keeps_the_order": true, "magnon_bandwidth_meV": null, "mean_spins_with_what_they_induce_μB": {"Cu1": 0.62, "Cu2": 0.63, "Cu3": 0.62, "Cu4": 0.63}, "chief_couplings": [{"pair": "Cu3–Cu4", "distance_Å": 3.46, "neighbours": 1, "spins": "opposed", "J_meV": -1.7}, {"pair": "Cu3–Cu4", "distance_Å": 8.6, "neighbours": 1, "spins": "opposed", "J_meV": -0.04}, {"pair": "Cu3–Cu4", "distance_Å": 8.6, "neighbours": 2, "spins": "opposed", "J_meV": 0.01}, {"pair": "Cu1–Cu2", "distance_Å": 3.49, "neighbours": 1, "spins": "opposed", "J_meV": -1.8}, {"pair": "Cu2–Cu4", "distance_Å": 3.84, "neighbours": 2, "spins": "opposed", "J_meV": -20.0}, {"pair": "Cu2–Cu4", "distance_Å": 3.89, "neighbours": 1, "spins": "opposed", "J_meV": -22.5}, {"pair": "Cu2–Cu4", "distance_Å": 3.89, "neighbours": 1, "spins": "opposed", "J_meV": -16.8}, {"pair": "Cu1–Cu3", "distance_Å": 3.85, "neighbours": 2, "spins": "opposed", "J_meV": -24.1}, {"pair": "Cu1–Cu3", "distance_Å": 3.85, "neighbours": 1, "spins": "opposed", "J_meV": -13.4}, {"pair": "Cu1–Cu3", "distance_Å": 3.88, "neighbours": 1, "spins": "opposed", "J_meV": -18.4}, {"pair": "Cu1–Cu1", "distance_Å": 5.53, "neighbours": 2, "spins": "parallel", "J_meV": 7.0}, {"pair": "Cu4–Cu4", "distance_Å": 5.53, "neighbours": 2, "spins": "parallel", "J_meV": 7.3}, {"pair": "Cu3–Cu3", "distance_Å": 5.53, "neighbours": 2, "spins": "parallel", "J_meV": 6.7}]}, "ground_state": {"method": "r²SCAN+U", "program": "dft", "energy_above_hull_meV_per_atom": 40, "magnetic_order": "ferrimagnetic"}, "notes_on_the_results": {"notes": ["In this calculation it is an insulator, with a gap of 0.25 eV. That is judged on a k-mesh, between whose points so narrow a gap may close.", "All of one atom's couplings add up to: Cu1 +103, Cu2 +112, Cu3 +103, Cu4 +112 meV. In such a sum each counts as positive where it favours this order. The model fades them out between 7 and 14 Å, and each sum is of the faded ones, though the chief couplings are given whole. Couplings that aren't listed change these sums markedly. In the model, parallel spins lie 92 meV per spin above this order, with the structure held.", "Cooled in UppASD, the model ends in a spiral or canted state, 0.09 meV per spin below this order. That gain is only 0.2% of the cooled state's energy. In that state the Cu1–Cu4 pairs at 7.66 Å that are parallel in this order have a mean cosine of −0.88, and the Cu3–Cu4 pairs at 8.60 Å that are opposed in this order have a mean cosine of +0.25. It differs only in how its layers are stacked, so it counts as the same.", "In one direction its order has next to no stiffness, since its layers or chains are hardly coupled or since couplings cancel, and a lone layer or chain of such spins never quite orders. So the Monte Carlo's figure is only an estimate: the temperature at which the order spreads across the finite sample that was simulated, or across one of its layers. Whether and where the real crystal orders would depend on its anisotropy and on quantum fluctuations, which are left out.", "Since this order isn't stable in the model, it has no magnons.", "The remaining notes are on the crystal's structure and ground state.", "Its opposed Cu moments are equal, as in an antiferromagnet, and it counts as ferrimagnetic only because no symmetry relates their sites."]}, "run_times": {"this_property": ["r²SCAN single point (26 atoms, 48 k-points, spin-polarised, light settings): 41 s on 16 vCPUs (AMD EPYC).", "r²SCAN single point with exchange couplings (26 atoms, 96 k-points, spin-polarised): 14 min on 32 vCPUs (AMD EPYC).", "UppASD, classical Heisenberg Monte Carlo temperature scan with the model's ground state (4 spins and 268 couplings per cell, supercells of some thousands of spins): 85 s on 16 vCPUs (AMD EPYC).", "Together these used 8.2 vCPU-hours."]}}